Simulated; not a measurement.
{"formula": "Mg2P2O7", "space_group": "C2/m", "property": "point defect", "of": {"defect": "C on O's site", "site": ["O", "2c", 0, 0, 0.5]}, "method": {"name": "HSE06 supercell at one k-point, with the atoms held where r²SCAN left them after a search in PBEsol, and corrected for its size", "program": "VASP 6.6.1, with our DFT code for the band gap and the permittivities, and pydefect 0.10.1 for the correction", "known_error": "Only two deep acceptors' levels were checked, which were 0.06 and 0.13 eV deeper than measured."}, "notes": ["Only the nearest neighbours are listed, so longer bonds may be left out.", "The remaining notes are on the crystal's structure and ground state.", "The gap in r²SCAN is typically 20 to 30% too narrow, by our tests."], "caution": "Some of these results are doubtful; see the notes after them.", "structure": {"cell": {"a": 6.462, "b": 8.288, "c": 4.507, "beta": 103.66}, "sites": [["Mg", "4g", 0, 0.3121, 0], ["P", "4i", 0.2198, 0, 0.4065], ["O", "2c", 0, 0, 0.5], ["O", "4i", 0.3811, 0, 0.7131], ["O", "8j", 0.2264, 0.1524, 0.2203]], "relaxed_in": "r²SCAN", "starting_structure": "a calculated one from the Materials Project"}, "values": {"host_band_gap_eV": 7.5, "stable_charges": [2, 1, 0, -1, -2], "transition_levels": [{"charges": "+2/+1", "above_valence_band_eV": 1.27, "below_conduction_band_eV": 6.23}, {"charges": "+1/0", "above_valence_band_eV": 2.68, "below_conduction_band_eV": 4.81}, {"charges": "0/-1", "above_valence_band_eV": 2.83, "below_conduction_band_eV": 4.66}, {"charges": "-1/-2", "above_valence_band_eV": 4.33, "below_conduction_band_eV": 3.17}]}, "ground_state": {"method": "r²SCAN", "program": "our DFT code", "energy_above_hull_meV_per_atom": 0, "magnetic_order": "none"}, "notes_on_the_results": {"notes": ["Charges from +2 to −2 were calculated, in a supercell of 88 atoms whose images lie 9.8 Å apart. There, at one mean-value k-point, away from Γ, VASP relaxed 16 defect structures with PBEsol, and then, with r²SCAN, the best at each charge that the defect held. A relaxation stops, often at its first step in the second functional, once it is predicted to gain under 4 meV more in the first or 8 meV in the second, and that gain is counted. One that runs out of steps may have up to 50 meV left. The size correction (after Kumagai and Oba) uses a static permittivity of 6.1 to 11.6 by axis. Of three sites it is on the one that is lowest at a charge of −2, by 0.87 and 2.93 eV in PBEsol. Its other charges were started only there, and on another site its levels may differ.", "VASP then ran HSE06 on five of the defect's structures and on the perfect cell, with the atoms held. Those are the states that were stable in r²SCAN or might become so, and the hybrid hasn't tested any other charge. The valence-band top is the perfect cell's highest level, moved by r²SCAN's step from its k-point to the true top, and the gap of 7.5 eV is HSE06's by our DFT code.", "As the Fermi level rises through the gap, the defect's charge goes from +2 to +1, then 0, then −1, then −2. (+2/+1) lies 1.27 eV above the valence-band top and 6.23 eV below the conduction-band bottom. (+1/0) lies 2.68 eV above the valence-band top and 4.81 eV below the conduction-band bottom. (0/−1) lies 2.83 eV above the valence-band top and 4.66 eV below the conduction-band bottom. (−1/−2) lies 4.33 eV above the valence-band top and 3.17 eV below the conduction-band bottom.", "Counting from the valence-band top, the study from r²SCAN's energies, in the same gap, has (+2/+1) at 1.13 eV; (+1/0) at 2.55 eV; (0/−1) at 2.85 eV; (−1/−2) at 4.47 eV.", "At a charge of −2, it has 2 P at 1.66 Å and 2 Mg at 2.31 Å, where O had 2 P at 1.57 Å, and lies 0.7 Å off the site, and one O atom has moved 0.7 Å towards the defect's site. At a charge of −1, with one unpaired electron and 67% of the atoms' spin on one C, it has 2 P at 1.69 Å, where O had 2 P at 1.57 Å, and lies 0.6 Å off the site, and one O atom has moved 0.7 Å towards the defect's site. At a charge of 0, it has 2 P at 1.67 Å, where O had 2 P at 1.57 Å. At a charge of +1, with one unpaired electron and 66% of the atoms' spin on one C, it has 1 O at 1.48 Å and 2 P at 1.67 to 1.78 Å, where O had 2 P at 1.57 Å, and lies 0.3 Å off the site. At a charge of +2, it has 1 O at 1.32 Å and 1 P at 1.76 Å, where O had 2 P at 1.57 Å (of which 1 P is now 1.89 Å away), and lies 0.5 Å off the site.", "The charge 0 is stable by only 0.07 eV, which is within this method's error, so it may not be stable at all. In the study in r²SCAN, the last hole at a charge of +2 is bound hardly more deeply, if at all, than one that traps itself in the perfect crystal, which gains 0.99 eV with its self-interaction avoided. So it may belong or pass to the host, and that charge may not be stable. HSE06 often makes so wide a gap too narrow, by a few tenths of an eV or, in the widest, by over 2 eV, so levels may lie further from one edge or both than is given, and one just inside the true gap may be missed.", "Another form of this crystal is 4 meV per atom lower, so this one may be unstable to a distortion that this supercell can't hold."]}, "run_times": {"this_property": ["Our DFT code, r²SCAN single point (11 atoms, 80 k-points): 5 s on 4 vCPUs (AMD EPYC).", "Our DFT code, HSE06 single point with band energies (11 atoms, 48 k-points, bands at 2 k-points): 16 s on 16 vCPUs (AMD EPYC).", "Our DFT code, r²SCAN single point with band energies (11 atoms, 192 k-points, bands at 4 k-points): 6 s on 4 vCPUs (AMD EPYC).", "Our DFT code, r²SCAN DFPT Γ-point phonons, permittivity and Born charges with their ground state (11 atoms, 80 k-points, further k-points of its own for the field's response): 13 s on 16 vCPUs (AMD EPYC).", "pydefect, finite-size charge corrections, 21 runs: 2 to 3 s each on 4 vCPUs, summing to 56 s.", "Its runs, timed or not, include those on the perfect crystal, and the semilocal search for the defect's structures."]}}